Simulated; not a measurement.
{"formula": "SrAuGa3", "space_group": "I4mm", "property": "orbital make-up of the electronic states", "method": {"name": "r²SCAN, with Löwdin's projections of the states", "program": "our DFT code", "known_error": "In our tests on 61 crystals, our DFT code and VASP agreed within 0.05 eV on a centre and 1 point on a share nine times in ten, but another choice of orbitals often changes a share by 10 to 60% of itself, and typically moves a centre by 0.1 eV, or by 0.3 for an early metal's d and 0.7 for a metal's p."}, "notes": ["Our DFT code projects the states on free atoms' orbitals, made orthogonal by Löwdin's method, and our own script averages over energy, so counts and shares are approximate.", "A shell's centre is the mean energy of the middle 80% of its filled states, over all its element's atoms, and its marks are the means around their 10% and 90% points. Its count includes its share of the bonds, so a formally empty shell has one too.", "Energies are from the Fermi level, and states are counted down to −12 eV, or −17 for Ga 4s and Ga 4p. A shell may have gaps between its marks, so its centre is a mean and needn't be a level. Weight in a distant band can pull a mark far out, and the centre too.", "Densities of states are of both spins, and are converged to about 5%, except beside narrow peaks and in dips. Those at the Fermi level are averaged over about 0.1 eV, so beside a steep edge they take in its tail.", "The rest of the states lies in shells that aren't named, such as most elements' outer s, or in no orbital, as between the atoms. Most metals' empty p shells aren't projected on, so their neighbours' counts and shares take in part of that weight.", "The empty d shell of Sr is projected on for the shares, and not for the counts.", "The d shell of Sr is wide enough to take in part of the neighbours' states, so its weight at the Fermi level can be too high.", "These states are calculated without spin–orbit coupling, which would split Au 5d."], "structure": {"cell": {"a": 4.357, "c": 11.109}, "sites": [["Sr", "2a", 0, 0, 0], ["Au", "2a", 0, 0, 0.38], ["Ga", "2a", 0, 0, 0.6118], ["Ga", "4b", 0, 0.5, 0.2472]], "relaxed_in": "r²SCAN", "starting_structure": "a calculated one from the Open Quantum Materials Database"}, "values": {"filled_shells": {"Au 5d": {"electrons_per_atom": 9.6, "centre_eV": -5.18, "lower_mark_eV": -6.3, "upper_mark_eV": -3.9}, "Ga 4s": {"electrons_per_atom": 1.2, "centre_eV": -6.3, "lower_mark_eV": -9.6, "upper_mark_eV": -1.8}, "Ga 4p": {"electrons_per_atom": 2.3, "centre_eV": -3.2, "lower_mark_eV": -7.8, "upper_mark_eV": -0.6}}, "states_at_the_fermi_level_per_eV_per_atom": 0.33, "mean_states_per_eV_per_atom_in_ranges_from_the_fermi_level": {"−1.5 to 0 eV": 0.42, "−0.3 to 0 eV": 0.35, "0 to 0.3 eV": 0.33, "0 to 1.5 eV": 0.28}, "shares_at_the_fermi_level_percent": {"Ga 4p": 56, "Sr 4d": 20, "Ga 4s": 11, "Au 5d": 5, "the rest": 8}, "states_at_the_fermi_level_per_eV_per_atom_of_its_element": {"Sr 4d": 0.33, "Au 5d": 0.084, "Ga 4s": 0.061, "Ga 4p": 0.31}}, "ground_state": {"method": "r²SCAN", "program": "our DFT code", "energy_above_hull_meV_per_atom": 6, "magnetic_order": "none"}, "notes_on_the_results": {"notes": ["Within 1.5 eV of the Fermi level the density of states, per eV and atom and averaged over about 0.1 eV, is highest (0.55) at −1.20 eV. Within 1.5 eV of the Fermi level it is lowest (0.17) at +1.45 eV.", "The remaining notes are on the crystal's structure and ground state.", "The crystal lies 6 meV per atom above another structure of this formula, one built by analogy with a form of SrPdGa₃, in space group Cmcm."]}, "run_times": {"this_property": ["Our DFT code, r²SCAN single point with density of states, 2 runs (5 atoms, 9×9×9 k-mesh, 16×16×16 k-mesh for the density of states): 62 to 64 s each on 4 vCPUs (AMD EPYC).", "Of these, the runs added for the analysis of the shells (methods run: r²SCAN) used 4.3 vCPU-minutes.", "Of these, the runs added for the analysis of the Fermi level (methods run: r²SCAN) used 4.1 vCPU-minutes.", "A calculation may also rest on runs that weren't added for it."]}}